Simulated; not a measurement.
{"fragment": "IrF6", "formula": "IrF6", "covered_by": "CH3*, 7 in the cell, or 6.4 a nm²", "face": "Ir(211)", "about": "Part of a network of reactions for the thermal atomic layer deposition of Ir on itself. The slab was cut from the crystal at rev-vdW-DF2's lattice (a = 3.859 Å), and is 8.5 Å thick, with its lowest 50% of atoms held. It has (111) terraces three atoms wide, between (100) steps. In rev-vdW-DF2's tests of this slab with Cl, CO and an adatom, a finer k-mesh than the energies' moved an energy of adsorption by up to 0.008 eV (0.4%), a wider cell (where the site was the same) by 0.009 eV (0.5%), and more held layers by 0.02 eV (1.2%), where the percentages are of those energies' mean size.", "method": "Plane-wave PAW DFT in our DFT code. rev-vdW-DF2 made the structures and vibrations, from starts that learned potentials proposed, and r²SCAN+rVV10, optB88-vdW and RPBE are single points on those structures. optB88-vdW is close kin to rev-vdW-DF2, so their agreement shows little. RPBE has no dispersion, so it binds large fragments too weakly, to the slab and to each other. A star marks what is adsorbed. Energies are electronic, with no zero-point energy unless they say so. PET-MAD ran with D3 dispersion. The slab is Ir72, with its lowest 36 atoms held, in a cell of 1.09 nm² by 27.5 Å, with a dipole correction. Its k-mesh is 2×2 shifted for structures and 3×3 shifted for energies, which are extrapolated from a Gaussian smearing of 0.2 eV. Each energy had a search for lower electronic states. rev-vdW-DF2's also tested for a magnet, and the other methods have spin only where it found one. In a bond or a structure the slab's atoms are marked (s) and the layer's (l), and z is from the slab's highest atom under the layer alone. Atoms count as bonded within 1.22 times the sum of their covalent radii plus 0.1 Å, and hollows of different stacking aren't told apart. Wavenumbers are with the slab held still, so by the reduced mass the stretch of a bond to one of its atoms is too low, by up to about half where that atom is much the lighter. The layer is held still too, so the stretch of a heavy atom's bond to one of its light atoms can be several times too low. The layer's copies are spectators, and whatever the equation names is added to them. Every structure has that same count, which stay whole on the slab but are arranged anew, and its energy is taken against the layer alone, as its own search arranged it, which needn't be the lowest way. What is added can squeeze the spectators into the rest of a small cell, which can cost more than on a wide face at this coverage. Only a metal atom that is added, bare or in a complex, may bond to spectators, and not if one of its ligands is their like. Any other bond to one counts as another species, and so as another step. Whether such a layer would form, or last at a process's temperature, isn't tested here.", "the_layer_alone_in_rev-vdW-DF2": {"copies_by_their_bonds": {"C to 1 Ir": 5, "C to 2 Ir; H to 1 Ir": 2}}, "known_errors": ["Against 9 binding energies of H, O and small molecules on Ru, Rh and Ir, derived from measurements, the mean absolute error was 0.33 eV (29% of the mean size) in rev-vdW-DF2, 0.49 (43%) in r²SCAN+rVV10, 0.33 (29%) in optB88-vdW and 0.29 (25%) in RPBE. In rev-vdW-DF2, all of them were too strong. RPBE's error is mostly that of NH₃ and two alkanes, which it binds too weakly or not at all. In rev-vdW-DF2, 7 differences between them of over 0.2 eV (0.61 on average) were 25% off, and 100% had the right sign. So rev-vdW-DF2 missed our pass mark (0.2 eV and 25%, with differences under 50% off and 85% right in sign). Trends between faces are barely tested. No measured case had a halogen, a precursor or a large ligand, or was on Mo or a compound.", "In all 26 whole reactions that were checked against tabulated enthalpies (of metal halides, carbonyls and RuO₄), all four methods put the way from the gaseous precursor to the film too far uphill, by a mean 1.6 to 1.9 eV a molecule (47% to 57% of the mean size). Their spread doesn't show this error, and how it's shared among the steps is unknown.", "That check is of clean faces. Among spectators only two values were checked, water's binding among O on Ru and CO's barrier to burning among O on Rh (with 0.44 of a layer, against the measured 0.5), and the mean absolute error was 0.18 eV (20% of the mean size) in rev-vdW-DF2, 0.33 (37%) in r²SCAN+rVV10, 0.18 (21%) in optB88-vdW and 0.27 (30%) in RPBE. These are too few for a pass.", "A lower arrangement may exist. A fragment that is no step's reactant has seldom had such a start.", "Of 161 random states and tops on covered faces, a search twice as long from another seed found one lower by over 0.1 eV for 29 (18%), by 1.12 eV at most, and only a higher one for 25. It found one for 1 of the 2 that had none.", "In 14 random cases with no spin in the narrower cells, VASP's r²SCAN+rVV10 gave the saddles' heights over their two ends within 0.008 eV of this program's on average (1.0% of their mean size), and 0.04 eV at worst."], "search": "The learned potential PET-MAD relaxed 56 starts, and then 64 changes to the lowest. The starts brought the free molecule down onto the layer or into a hole in it, or took its poses from the clean face, so a lower form may lie behind a barrier. Another learned potential relaxed the lowest again. DFT relaxed 6 of the proposed structures.", "reaction": "IrF6(g) → IrF6*", "its_energy_eV": {"covered": {"rev-vdW-DF2": -2.43, "r²SCAN+rVV10": -2.98, "optB88-vdW": -2.72, "RPBE": -0.65, "range": "2.33 eV, 106% of their mean size (0.55 eV without RPBE)", "signs": "agree"}, "clean": {"rev-vdW-DF2": -2.92, "r²SCAN+rVV10": -3.47, "optB88-vdW": -3.07, "RPBE": -1.76}}, "rise_from_the_clean_face_eV": {"rev-vdW-DF2": 0.49, "r²SCAN+rVV10": 0.49, "optB88-vdW": 0.35, "RPBE": 1.11, "range": "0.76 eV, 125% of their mean size (0.14 eV without RPBE)", "signs": "agree"}, "entrance": "PET-MAD pressed the molecule through the layer onto the slab and lifted it off in several ways, and DFT relaxed only the highest point of the lowest one or two, with the height of its centre held and springs that keep its bonds from stretching far, which can raise it. A point whose layer then moved by over 0.8 Å is passed over, so the easiest way in may be lower. It lay 4.6 Å from the slab, and at -1.25 eV against the free molecule in rev-vdW-DF2. So no clear barrier over the gas was seen, but the potential may hide one further in. The layer moved by up to 0.5 Å in that relaxation, so a point further in may lie higher.", "in_rev-vdW-DF2": {"bonded": "F to 1 Ir (×3)", "bonded_on_the_clean_face": "Ir to 1 Ir; F to 1 Ir (×3)", "bonds_to_the_slab_Å": {"F3–Ir(s)": [2.09], "F5–Ir(s)": [2.22], "F7–Ir(s)": [2.09]}, "own_bonds_Å": {"Ir1–F2": 1.9, "Ir1–F3": 2.02, "Ir1–F4": 1.9, "Ir1–F5": 2.03, "Ir1–F6": 1.89, "Ir1–F7": 2.02}, "bader_charge_e": -1.34, "bader_charges_e": {"Ir1": 2.04, "F2": -0.53, "F3": -0.59, "F4": -0.53, "F5": -0.62, "F6": -0.52, "F7": -0.59}, "work_function_eV": {"the_layer_alone": 4.62, "with_it": 6.57}, "moment_of_the_cell_μB": 0.99, "wavenumbers_cm-1": "36 54 76 82 122 146 178 181 194 216 234 243 276 336 341 390 448 454 580 594 623", "to_the_nearest_spectators_Å": ["F5–H(l) 2.15", "F3–H(l) 2.32", "F5–H(l) 2.60"], "structure_Å": "Ir1 0.00 0.00 3.00; F2 -1.68 0.11 3.88; F3 -0.26 1.76 2.04; F4 0.31 -1.67 3.85; F5 -0.90 -0.93 1.44; F6 0.87 0.93 4.40; F7 1.76 -0.05 2.03; Ir(s) -0.22 1.87 -0.05; Ir(s) -0.58 -0.74 -0.75; Ir(s) 1.91 0.10 -0.05; H(l) -0.20 -2.96 1.30; H(l) -1.12 3.89 2.29; H(l) -2.65 -2.80 1.92"}, "notes": ["IrF6* is bound differently on the clean face (Ir to 1 Ir; F to 1 Ir (×3)), so the two faces' values are of unlike states."], "doubts": ["Some of these results are doubtful; see the notes after them."], "notes_on_the_results": {"doubts": ["In rev-vdW-DF2 1 of 5 starts of IrF6* on the clean face didn't stay as they were. The lowest of those became IrF5* + F*, 0.66 eV below the given state, which may be short-lived."]}, "run_times": ["a search for a fragment's layers with the learned potential PET-MAD (136 atoms): 8,563 s on 16 vCPUs (AMD EPYC).", "anneals by molecular dynamics, and relaxations with a learned potential, and not DFT (100 atoms): 145 s on one shared H100.", "relaxations with a learned potential, and not DFT, 2 runs (100 to 107 atoms): 1 to 2 s each on one shared H100.", "rev-vdW-DF2 relaxation of a slab in our DFT code, 10 runs (100 to 107 atoms): 84 to 1,275 s each on 16 vCPUs (AMD EPYC, Intel Xeon).", "rev-vdW-DF2 single point on a slab in our DFT code, with a search for lower electronic states, 3 runs (100 atoms): 42 to 435 s each on 16 vCPUs (AMD EPYC).", "a search for a fragment's poses with the learned potential PET-MAD (79 atoms): 738 s on 16 vCPUs (AMD EPYC).", "a search for a fragment's poses among spectators with the learned potential PET-MAD (107 atoms): 1,167 s on 16 vCPUs (Intel Xeon).", "r²SCAN+rVV10 single point on a slab in our DFT code, with a search for lower electronic states (100 atoms): 216 s on 16 vCPUs (AMD EPYC).", "optB88-vdW single point on a slab in our DFT code, with a search for lower electronic states (100 atoms): 85 s on 16 vCPUs (AMD EPYC).", "RPBE single point on a slab in our DFT code, with a search for lower electronic states (100 atoms): 53 s on 16 vCPUs (AMD EPYC).", "rev-vdW-DF2 single point on a slab in our DFT code, with a search for lower electronic states, 3 runs (107 atoms): 342 to 620 s each on 32 vCPUs (AMD EPYC, Intel Xeon).", "rev-vdW-DF2 force constants of an adsorbate by finite differences in our DFT code, 2 runs (107 atoms): 875 to 922 s each on 16 vCPUs (AMD EPYC, Intel Xeon).", "r²SCAN+rVV10 single point on a slab in our DFT code, with a search for lower electronic states, 2 runs (107 atoms): 462 to 643 s each on 32 vCPUs (AMD EPYC).", "optB88-vdW single point on a slab in our DFT code, with a search for lower electronic states, 2 runs (107 atoms): 155 to 197 s each on 32 vCPUs (AMD EPYC).", "RPBE single point on a slab in our DFT code, with a search for lower electronic states, 2 runs (107 atoms): 148 to 209 s each on 32 vCPUs (AMD EPYC).", "rev-vdW-DF2 relaxation with a molecule's height held in our DFT code, with the learned potential PET-MAD choosing the steps, 2 runs (107 atoms): 813 to 1,808 s each on 16 vCPUs (Intel Xeon)."]}